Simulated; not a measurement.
{"formula": "LuRuO4", "space_group": "P2_1/c", "property": "infrared spectrum", "method": {"name": "r²SCAN, from the harmonic vibrations at Γ and the Born charges, with those charges from Berry phases, and with the electronic permittivity in HSE06", "program": "dft", "known_error": "In our tests of r²SCAN on 200 measured infrared and Raman lines of 41 crystals, half of the frequencies were within 1.6% and nine in ten within 7%, soft ones worst, but no intensity was compared with a measurement; none of those tests was on a magnet."}, "notes": ["In our tests HSE06's electronic permittivity was 5% below the measured one in MnO, and 7 to 25% below PBEsol+U's in four oxides.", "By symmetry, the optical modes are 18Ag + 18Bg, seen in Raman spectra alone; and 17Au + 16Bu, seen in infrared spectra alone.", "Only a few kinds of bond are examined in naming a mode's motion, so it may also stretch others.", "The lines are at their harmonic, transverse frequencies. Stability away from Γ wasn't calculated. Intensities are areas, averaged over directions and for a mole of the formula as it's written. A relative one has the largest as 100, and is null where symmetry forbids the line. Brackets give the direction of the field that is absorbed. Only the main shares of the kinetic energy are given.", "The remaining notes are on the crystal's structure and ground state.", "r²SCAN can choose the wrong magnetic order, or give one to a crystal that really has none."], "caution": "The crystal's structure or ground state is in some doubt; see the notes after the results.", "structure": {"cell": {"a": 7.408, "b": 5.214, "c": 7.298, "beta": 98.72}, "sites": [["Lu", "4e", 0.1527, 0.2176, 0.3892], ["Ru", "4e", 0.337, 0.729, 0.1959], ["O", "4e", 0.1078, 0.5205, 0.176], ["O", "4e", 0.1874, 0.0128, 0.1174], ["O", "4e", 0.3296, 0.6255, 0.9416], ["O", "4e", 0.4341, 0.1025, 0.8055]], "relaxed_in": "r²SCAN", "starting_structure": "a guess, made by putting other elements into another crystal's structure, and relaxing or resizing it with learned potentials"}, "values": {"infrared_active_lines": 33, "strongest_line_cm-1": 439, "its_intensity_km_per_mol": 1573, "total_intensity_km_per_mol": 9824, "highest_polar_longitudinal_frequency_cm-1": 782, "lines": [{"frequency_cm-1": 61, "symmetry": "Bg", "relative_intensity": null, "raman_active": true, "kinetic_energy": "Lu 80%"}, {"frequency_cm-1": 77, "symmetry": "Au (∥ b)", "relative_intensity": 0, "raman_active": false, "kinetic_energy": "Lu 85%"}, {"frequency_cm-1": 84, "symmetry": "Ag", "relative_intensity": null, "raman_active": true, "kinetic_energy": "Lu 88%"}, {"frequency_cm-1": 99, "symmetry": "Bg", "relative_intensity": null, "raman_active": true, "kinetic_energy": "Lu 59%, Ru 25%, O 16%"}, {"frequency_cm-1": 101, "symmetry": "Bu (⊥ b)", "relative_intensity": 7, "raman_active": false, "kinetic_energy": "Lu 41%, O 38%, Ru 20%"}, {"frequency_cm-1": 107, "symmetry": "Ag", "relative_intensity": null, "raman_active": true, "kinetic_energy": "Lu 82%"}, {"frequency_cm-1": 117, "symmetry": "Ag", "relative_intensity": null, "raman_active": true, "kinetic_energy": "Lu 84%"}, {"frequency_cm-1": 121, "symmetry": "Bg", "relative_intensity": null, "raman_active": true, "kinetic_energy": "Lu 83%"}, {"frequency_cm-1": 132, "symmetry": "Au (∥ b)", "relative_intensity": 9, "raman_active": false, "kinetic_energy": "Lu 51%, O 41%"}, {"frequency_cm-1": 135, "symmetry": "Bu (⊥ b)", "relative_intensity": 2, "raman_active": false, "kinetic_energy": "Lu 89%"}, {"frequency_cm-1": 138, "symmetry": "Bu (⊥ b)", "relative_intensity": 9, "raman_active": false, "kinetic_energy": "Lu 44%, Ru 35%, O 21%"}, {"frequency_cm-1": 143, "symmetry": "Ag", "relative_intensity": null, "raman_active": true, "kinetic_energy": "Ru 64%, Lu 21%"}, {"frequency_cm-1": 168, "symmetry": "Bg", "relative_intensity": null, "raman_active": true, "kinetic_energy": "Ru 36%, O 32%, Lu 32%"}, {"frequency_cm-1": 171, "symmetry": "Au (∥ b)", "relative_intensity": 4, "raman_active": false, "kinetic_energy": "Lu 69%, O 17%"}, {"frequency_cm-1": 174, "symmetry": "Ag", "relative_intensity": null, "raman_active": true, "kinetic_energy": "Ru 70%, O 21%"}, {"frequency_cm-1": 179, "symmetry": "Bg", "relative_intensity": null, "raman_active": true, "kinetic_energy": "O 70%, Ru 21%"}, {"frequency_cm-1": 180, "symmetry": "Au (∥ b)", "relative_intensity": 2, "raman_active": false, "kinetic_energy": "O 54%, Ru 30%, Lu 16%"}, {"frequency_cm-1": 201, "symmetry": "Ag", "relative_intensity": null, "raman_active": true, "kinetic_energy": "Ru 57%, O 40%"}, {"frequency_cm-1": 217, "symmetry": "Bu (⊥ b)", "relative_intensity": 2, "raman_active": false, "kinetic_energy": "Ru 47%, O 45%"}, {"frequency_cm-1": 233, "symmetry": "Au (∥ b)", "relative_intensity": 4, "raman_active": false, "kinetic_energy": "Ru 57%, O 33%"}, {"frequency_cm-1": 236, "symmetry": "Bu (⊥ b)", "relative_intensity": 0, "raman_active": false, "kinetic_energy": "O 79%, Ru 18%"}, {"frequency_cm-1": 248, "symmetry": "Bg", "relative_intensity": null, "raman_active": true, "kinetic_energy": "Ru 49%, O 43%"}, {"frequency_cm-1": 251, "symmetry": "Ag", "relative_intensity": null, "raman_active": true, "kinetic_energy": "O 87%"}, {"frequency_cm-1": 267, "symmetry": "Au (∥ b)", "relative_intensity": 0, "raman_active": false, "kinetic_energy": "O 85%"}, {"frequency_cm-1": 273, "symmetry": "Bu (⊥ b)", "relative_intensity": 77, "raman_active": false, "kinetic_energy": "O 64%, Ru 33%"}, {"frequency_cm-1": 277, "symmetry": "Bg", "relative_intensity": null, "raman_active": true, "kinetic_energy": "O 53%, Ru 33%"}, {"frequency_cm-1": 289, "symmetry": "Au (∥ b)", "relative_intensity": 32, "raman_active": false, "kinetic_energy": "O 80%, Ru 17%"}, {"frequency_cm-1": 293, "symmetry": "Ag", "relative_intensity": null, "raman_active": true, "kinetic_energy": "O 76%, Ru 23%"}, {"frequency_cm-1": 307, "symmetry": "Bg", "relative_intensity": null, "raman_active": true, "kinetic_energy": "O 54%, Ru 39%"}, {"frequency_cm-1": 307, "symmetry": "Au (∥ b)", "relative_intensity": 1, "raman_active": false, "kinetic_energy": "O 95%"}, {"frequency_cm-1": 312, "symmetry": "Bu (⊥ b)", "relative_intensity": 4, "raman_active": false, "kinetic_energy": "O 81%, Ru 16%"}, {"frequency_cm-1": 327, "symmetry": "Bu (⊥ b)", "relative_intensity": 10, "raman_active": false, "kinetic_energy": "O 77%, Ru 23%"}, {"frequency_cm-1": 332, "symmetry": "Ag", "relative_intensity": null, "raman_active": true, "kinetic_energy": "O 98%"}, {"frequency_cm-1": 334, "symmetry": "Au (∥ b)", "relative_intensity": 0, "raman_active": false, "kinetic_energy": "Ru 75%, O 19%"}, {"frequency_cm-1": 351, "symmetry": "Bg", "relative_intensity": null, "raman_active": true, "kinetic_energy": "O 98%"}, {"frequency_cm-1": 362, "symmetry": "Ag", "relative_intensity": null, "raman_active": true, "kinetic_energy": "O 97%"}, {"frequency_cm-1": 363, "symmetry": "Bu (⊥ b)", "relative_intensity": 43, "raman_active": false, "kinetic_energy": "O 91%"}, {"frequency_cm-1": 369, "symmetry": "Au (∥ b)", "relative_intensity": 53, "raman_active": false, "kinetic_energy": "O 63%, Ru 35%", "motion": "stretches Ru–O"}, {"frequency_cm-1": 378, "symmetry": "Ag", "relative_intensity": null, "raman_active": true, "kinetic_energy": "O 93%"}, {"frequency_cm-1": 385, "symmetry": "Bg", "relative_intensity": null, "raman_active": true, "kinetic_energy": "O 78%, Ru 20%"}, {"frequency_cm-1": 406, "symmetry": "Ag", "relative_intensity": null, "raman_active": true, "kinetic_energy": "O 78%, Ru 21%"}, {"frequency_cm-1": 413, "symmetry": "Bu (⊥ b)", "relative_intensity": 10, "raman_active": false, "kinetic_energy": "O 97%"}, {"frequency_cm-1": 419, "symmetry": "Au (∥ b)", "relative_intensity": 28, "raman_active": false, "kinetic_energy": "O 97%"}, {"frequency_cm-1": 431, "symmetry": "Bg", "relative_intensity": null, "raman_active": true, "kinetic_energy": "O 88%"}, {"frequency_cm-1": 434, "symmetry": "Bg", "relative_intensity": null, "raman_active": true, "kinetic_energy": "O 85%, Ru 15%"}, {"frequency_cm-1": 439, "symmetry": "Bu (⊥ b)", "relative_intensity": 100, "raman_active": false, "kinetic_energy": "O 84%", "motion": "stretches Ru–O"}, {"frequency_cm-1": 450, "symmetry": "Au (∥ b)", "relative_intensity": 27, "raman_active": false, "kinetic_energy": "O 95%"}, {"frequency_cm-1": 454, "symmetry": "Ag", "relative_intensity": null, "raman_active": true, "kinetic_energy": "O 91%", "motion": "stretches Ru–O"}, {"frequency_cm-1": 473, "symmetry": "Bg", "relative_intensity": null, "raman_active": true, "kinetic_energy": "O 86%"}, {"frequency_cm-1": 480, "symmetry": "Ag", "relative_intensity": null, "raman_active": true, "kinetic_energy": "O 97%"}, {"frequency_cm-1": 500, "symmetry": "Au (∥ b)", "relative_intensity": 9, "raman_active": false, "kinetic_energy": "O 97%"}, {"frequency_cm-1": 501, "symmetry": "Bg", "relative_intensity": null, "raman_active": true, "kinetic_energy": "O 93%", "motion": "stretches Ru–O"}, {"frequency_cm-1": 507, "symmetry": "Bu (⊥ b)", "relative_intensity": 40, "raman_active": false, "kinetic_energy": "O 98%"}, {"frequency_cm-1": 508, "symmetry": "Bu (⊥ b)", "relative_intensity": 24, "raman_active": false, "kinetic_energy": "O 91%", "motion": "stretches Ru–O"}, {"frequency_cm-1": 552, "symmetry": "Ag", "relative_intensity": null, "raman_active": true, "kinetic_energy": "O 98%", "motion": "stretches Ru–O"}, {"frequency_cm-1": 567, "symmetry": "Bg", "relative_intensity": null, "raman_active": true, "kinetic_energy": "O 94%"}, {"frequency_cm-1": 572, "symmetry": "Au (∥ b)", "relative_intensity": 0, "raman_active": false, "kinetic_energy": "O 97%", "motion": "stretches Ru–O"}, {"frequency_cm-1": 591, "symmetry": "Ag", "relative_intensity": null, "raman_active": true, "kinetic_energy": "O 98%", "motion": "stretches Ru–O"}, {"frequency_cm-1": 594, "symmetry": "Bu (⊥ b)", "relative_intensity": 74, "raman_active": false, "kinetic_energy": "O 98%", "motion": "stretches Ru–O"}, {"frequency_cm-1": 602, "symmetry": "Au (∥ b)", "relative_intensity": 30, "raman_active": false, "kinetic_energy": "O 98%", "motion": "stretches Ru–O"}, {"frequency_cm-1": 613, "symmetry": "Ag", "relative_intensity": null, "raman_active": true, "kinetic_energy": "O 97%", "motion": "stretches Ru–O"}, {"frequency_cm-1": 632, "symmetry": "Bg", "relative_intensity": null, "raman_active": true, "kinetic_energy": "O 97%", "motion": "stretches Ru–O"}, {"frequency_cm-1": 643, "symmetry": "Au (∥ b)", "relative_intensity": 5, "raman_active": false, "kinetic_energy": "O 96%", "motion": "stretches Ru–O"}, {"frequency_cm-1": 659, "symmetry": "Bg", "relative_intensity": null, "raman_active": true, "kinetic_energy": "O 97%", "motion": "stretches Ru–O"}, {"frequency_cm-1": 677, "symmetry": "Bu (⊥ b)", "relative_intensity": 11, "raman_active": false, "kinetic_energy": "O 95%", "motion": "stretches Ru–O"}, {"frequency_cm-1": 704, "symmetry": "Bu (⊥ b)", "relative_intensity": 3, "raman_active": false, "kinetic_energy": "O 99%", "motion": "stretches Ru–O"}, {"frequency_cm-1": 728, "symmetry": "Ag", "relative_intensity": null, "raman_active": true, "kinetic_energy": "O 93%", "motion": "stretches Ru–O"}, {"frequency_cm-1": 759, "symmetry": "Bg", "relative_intensity": null, "raman_active": true, "kinetic_energy": "O 99%", "motion": "stretches Ru–O"}, {"frequency_cm-1": 766, "symmetry": "Au (∥ b)", "relative_intensity": 4, "raman_active": false, "kinetic_energy": "O 99%", "motion": "stretches Ru–O"}]}, "ground_state": {"method": "r²SCAN", "program": "dft", "energy_above_hull_meV_per_atom": 0, "magnetic_order": "antiferromagnetic"}, "notes_on_the_results": {"notes": ["The Born charges, as means over directions and each element's atoms, are 4.37 for Lu, 7.04 for Ru and −2.85 for O. A line's dipole needn't follow from the mean Born charges, since their principal values run from 5.44 to 8.78 for Ru and from −6.24 to −0.67 for O.", "The remaining notes are on the crystal's structure and ground state.", "Without a U, the gap in r²SCAN of a compound with moments on an open d shell can be several times too narrow.", "The ground state leaves out spin–orbit coupling, which is strong on Ru, and can change or remove the moments, and with them the order and any gap."]}, "run_times": {"this_property": ["r²SCAN finite-difference Γ-point phonons with their ground state (48 atoms, 48 k-points, spin-polarised): 50 min on 16 vCPUs (Intel Xeon).", "r²SCAN single point with Berry-phase polarisation, 37 runs (48 atoms, 105 k-points, spin-polarised): 98 s to 8.1 min each on 16 vCPUs, summing to 3.1 h.", "HSE06 single point (48 atoms, 18 k-points, spin-polarised): 4.0 min on 16 vCPUs (Intel Xeon).", "HSE06 DFPT permittivity and Born charges with their ground state (48 atoms, 18 k-points, further k-points of its own for the field's response, spin-polarised): 1.7 h on 32 vCPUs (Intel Xeon).", "Together these used 119 vCPU-hours."]}}